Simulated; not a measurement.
{"formula": "Mg30CoVO32", "space_group": "P4/mmm", "property": "refractive index and optical absorption", "method": {"name": "r²SCAN+U by independent particles, moved to HSE06's gap, without excitons, local fields, phonons or spin–orbit coupling", "program": "dft", "known_error": "We have no test on magnets, and in our tests on 54 other crystals with direct gaps over 1.2 eV, it missed the refractive index measured below the gap by 3% on average."}, "notes": ["In a magnet one shift for all transitions is crude, and those within an ion's own shell, which colour many such crystals, are missing. Its magnetic order, with its orbitals, has less symmetry than the given structure, and so adds to any difference between polarisations. Domains, or warmth, would average that part out.", "HSE06 can hold up moments and open a false gap in a compound that is really a metal, as many with one d electron or a mixed valence are.", "The onsets share the error of HSE06's gap. In our tests on 44 magnetic insulators of 3d metals, HSE06 missed the measured gap, mostly an edge of absorption, by 0.7 eV on average, and was usually too wide.", "The remaining notes are on the crystal's structure and ground state.", "In our tests on oxides, the gap in r²SCAN with a U missed measured ones by 0.5 eV on average, and was about as often too wide as too narrow.", "r²SCAN+U can choose the wrong magnetic order, or give one to a crystal that really has none."], "caution": "Some of these results are doubtful; see the notes after them.", "structure": {"cell": {"a": 8.424, "c": 8.42}, "sites": [["Mg", "1a", 0, 0, 0], ["Mg", "1b", 0, 0, 0.5], ["Mg", "2e", 0, 0.5, 0.5], ["Mg", "2f", 0, 0.5, 0], ["Mg", "4j", 0.2502, 0.2502, 0], ["Mg", "4k", 0.2496, 0.2496, 0.5], ["Mg", "8s", 0.25, 0, 0.2499], ["Mg", "8t", 0.2494, 0.5, 0.2493], ["Co", "1c", 0.5, 0.5, 0], ["V", "1d", 0.5, 0.5, 0.5], ["O", "2g", 0, 0, 0.25], ["O", "2h", 0.5, 0.5, 0.2479], ["O", "4i", 0, 0.5, 0.2499], ["O", "4l", 0.2496, 0, 0], ["O", "4m", 0.2495, 0, 0.5], ["O", "4n", 0.246, 0.5, 0], ["O", "4o", 0.2457, 0.5, 0.5], ["O", "8r", 0.2504, 0.2504, 0.25]], "relaxed_in": "r²SCAN+U (U = 2.3 eV on Co and 1 eV on V)", "starting_structure": "a calculated one from the Materials Project"}, "values": {"refractive_index_at_long_wavelengths": 1.71, "electronic_permittivity": 2.94, "refractive_index_at_589_nm": 1.75, "refractive_index_at_589_nm_by_polarisation": {"across c": 1.72, "along c": 1.82}, "birefringence_at_long_wavelengths": 0.032, "birefringence_at_589_nm": 0.106, "abbe_number": null, "onset_of_direct_absorption_at_1_per_μm_eV": 2.48, "onset_above_band_gap_eV": 0.02, "onset_of_direct_absorption_at_10_per_μm_eV": 2.49, "direct_absorption_at_589_nm_per_μm": 0, "efficiency_of_an_ideal_solar_cell_0.5_μm_thick_by_direct_absorption_percent": 3.4}, "ground_state": {"method": "r²SCAN+U", "program": "dft", "energy_above_hull_meV_per_atom": 18, "magnetic_order": "ferrimagnetic"}, "notes_on_the_results": {"notes": ["Every transition is moved up by 1.16 eV, which makes the least direct gap 2.48 eV, as in HSE06. That is also its band gap, to within 0.02 eV. The calculated cell is nearly 32 copies of a smaller one, whose bands it folds together, so the least direct gap here may be an indirect gap of that smaller cell.", "The transition across r²SCAN+U's least direct gap, at Z in this cell's folded zone, is weak: its Kane energy 2|p|²/m is 0.17 eV, as a mean over polarisations (0.00 across c and 0.51 along c). No transition at that point up to 3.0 eV higher has a mean Kane energy of 1 eV. But absorption is strong just above that gap, so the transition across the least direct gap doesn't describe the edge.", "Some polarisation reaches 1 per μm at 2.48 eV, but from 2.65 to 6.32 eV none does, and only at 6.65 eV do they all. By axis, it is first reached at 6.55 eV across c and 2.48 eV along c. In between, the strongest absorption falls back to 0.00 per μm, at 2.79 eV.", "The mean index doesn't rise from 656 nm to 486, where it is 1.74 and 1.53, so it has no Abbe number.", "Sunlight (AM1.5G) offers 6.7 mA/cm² above the band gap of 2.46 eV, of which a film 500 nm thick on a mirror, with no reflection at its front, absorbs 1.7. With only the radiative loss of a perfect absorber with that gap, a film's efficiency would be 3.4%.", "A weaker band lies below the main absorption, and the onset at 1 per μm may be either's.", "The remaining notes are on the crystal's structure and ground state.", "The lowest calculated mixture of competing phases rests on the fitted energy of Co, with which that metal's compounds are usually off by 0.1 eV for each of its atoms, and seldom by over 0.3. Alloys and other metal-rich compounds of Co are left out in r²SCAN+U, and one of them might lower the mixture."]}, "run_times": {"this_property": ["HSE06 single point with band energies (64 atoms, 12 k-points, bands at 6 k-points, spin-polarised): 2.4 min on 32 vCPUs (AMD EPYC).", "r²SCAN+U single point with independent-particle optics (64 atoms, 96 k-points, 48-point k-mesh for the optics, 420 bands, k·p interpolation between the k-points, spin-polarised): 3.7 min on 16 vCPUs (AMD EPYC).", "r²SCAN+U single point with independent-particle optics (64 atoms, 96 k-points, 1 k-point for the optics, 86 empty bands, spin-polarised): 3.5 min on 16 vCPUs (AMD EPYC).", "Together these used 3.2 vCPU-hours."]}}